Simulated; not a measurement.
{"property": "hyperfine couplings of a paramagnetic defect, as ESR and ENDOR would see them", "host": "wurtzite AlN", "formula": "AlN", "defect": "Tc on a site of Al", "symbol": "Tc_Al", "charge": 2, "spin_S": "1", "method": "Every coupling is calculated by DFT, and not measured, in the plane-wave PAW program VASP 6.6.1 (a patched build), with the tensors as in Szász, Hornos, Marsman and Gali (Phys. Rev. B 88, 075202). Each is under its method's name: the screened hybrid HSE06; DD-PBE0, an unscreened hybrid with a share of 1/ε∞ = 0.236 of exact exchange (with ε∞ from r²SCAN in our DFT code); the meta-GGA r²SCAN; or the GGA PBEsol. With less exact exchange a trapped carrier tends to spread further. The cell has 160 sites, on r²SCAN's lattice from our DFT code, with the Γ point alone, a cutoff of 400 eV and the PAW files Al_GW, N and Tc_sv_GW. The starting structure and the spin came from an earlier search over sites, shapes and spins, in r²SCAN and HSE06 in our DFT code. HSE06 relaxed it at that spin, aiming at forces under 0.05 eV/Å. Each method was then made self-consistent at that one structure and spin, from HSE06's orbitals. To show the one k-point's error, which is probably smaller in the hybrids, PBEsol was also run on a 2×2×2 Monkhorst–Pack mesh. The contact term includes VASP's perturbative term for the core's polarisation at N and Tc, which VASP finds with a GGA's potential in every method. It leaves out the frozen core's polarisation at Al. No zero-field splitting is given, since this method can't give one for spins on heavier atoms or on separate anions. The calculation is scalar-relativistic, with no spin–orbit coupling, and so has no g shift and no orbital term. It has no vibrations either. Nuclear spins, moments and abundances are from EasySpin's table, after Stone (IAEA INDC(NDS)-0658 and 0650).", "lab_check": "For transition-metal guests' own nuclei, the method missed its check against 28 measured couplings: HSE06's median error in a coupling's size was 39%, with 8 within 30%. DD-PBE0's was 39%, r²SCAN's 51% and PBEsol's 48%. Even the 16 d³ and d⁵ ions of V to Fe, which have little orbital moment, were all too small in size in HSE06, by 30 to 57%. The 5 d⁷ and d⁸ ions of Co, Ni and Cu, whose orbital term is left out, were all too large, by 15 to 216%. For nuclei other than transition-metal guests' own, the method passed its check against 73 measured couplings of 45 centres: HSE06's median error in a coupling's size was 7%, with 65 within 30%. DD-PBE0's was 7%, r²SCAN's 10% and PBEsol's 19%. HSE06's median error in 16 measured quadrupole couplings' sizes was 8%, and 58 of 71 centres had the point group of their source's model. Signs weren't checked, and many of the measured values were read from abstracts or from others' tables. Another 8 measured centres have no finished calculation.", "known_error": "In tests in HSE06 on a few centres, the largest coupling of the atom with the most spin changed by up to 7% in a cell twice as large (5 centres, in SiC, AlN, Si₃N₄ and HfO₂), by up to 3% with a higher cutoff and finer grids (9 centres), and by under 1% when relaxed further (10). In the first two of those tests, weaker couplings changed by up to 11% and 6%. All of those were at the Γ point. For five more centres in smaller cells of InGaZnO₄, In₂O₃ and ZnO, three of them at a mean-value point, the higher cutoff and finer grids changed none by over 4%. In narrower gaps the spin reaches further, and the errors are larger: for Se⁺ in Si, in PBEsol, 512 sites on a mesh changed the nearest Si's coupling by about 20%, and a weaker one by over a factor of two. Each PAW file was tested on a few small radicals or free ions, against all-electron X2C in PySCF in the same functional, with the coupling's operator by our own code. Each isotope below has VASP's error in a for the worst test with s-like spin, and for the worst with pure p or d spin, whose a comes from polarisation alone, where there was such a test. Those errors are percentages of the all-electron HSE06 value, and a positive one lies on the side away from zero. With p or d spin, much of r²SCAN's and PBEsol's difference from HSE06 in a is this error in the core's treatment, so b and the atoms' spins compare the functionals more fairly. The field gradients weren't tested in that way. Quadrupole couplings of B, Zn, Ga, Ge and In may be somewhat off. Searching 47 defects again, with three times the random moves, found a state that was over 0.1 eV lower at 5 of their 154 stable charges (3%), all in oxides.", "definitions": "Couplings are for H = S·A·I, with the state's whole spin S, and include the sign of the isotope's magnetic moment. The isotropic part a is the contact term. The axial part b is half of the dipolar principal value of largest size, so an axial tensor has a + 2b along its axis and a − b across it. At g = 2, 28.0 MHz splits a line by 1 mT. Vzz is the electric field gradient's principal value of largest size, and η is |Vxx − Vyy|/|Vzz|. In the methods other than HSE06, b and Vzz are from the principal values whose axes lie nearest to HSE06's. An atom's spin is the net spin, in electrons, of all the space that is nearer to it than to any other atom, so a vacancy's is shared among its neighbours. The parts by angular momentum are those within its PAW sphere, which misses much of a diffuse orbital and can take in some of a neighbour's. Places are in Å from the defect's middle. They and the axes are in the Cartesian frame of the primitive cell below. A small v is a vacancy.", "notes": ["Spin lies in the d shell of Tc. Except in high-spin d⁵ and octahedral d³, the missing orbital term can change its couplings by up to a factor of three, or even their sign.", "The quadrupole coupling of Al may be somewhat too small, through its PAW file."], "structure_in_HSE06": {"in_words": "One Tc lies on a 4-fold site of Al, with 4 N at 1.89 to 1.94 Å.", "atoms_as_element_x_y_z_spin": ["Tc 0.00 0.00 0.00 1.48", "N -1.58 0.91 -0.49 0.08", "N 0.00 -1.83 -0.49 0.08", "N 1.58 0.91 -0.49 0.08", "N 0.00 0.00 1.94 0.11"]}, "spin_on_all_atoms_by_element": {"HSE06": {"Al": 0.12, "N": 0.4, "Tc": 1.48}, "DD-PBE0": {"Al": 0.12, "N": 0.41, "Tc": 1.47}, "r²SCAN": {"Al": 0.13, "N": 0.44, "Tc": 1.42}, "PBEsol": {"Al": 0.16, "N": 0.52, "Tc": 1.32}, "PBEsol on the mesh": {"Al": 0.16, "N": 0.52, "Tc": 1.32}}, "isotopes": {"⁹⁹Tc": {"I": "9/2", "γ/2π_MHz/T": 9.629, "Q_barn": -0.129, "natural_abundance_percent": 0.0, "tests_on_radicals": {"with pure d spin": {"all_electron_a_in_HSE06_MHz": -621, "VASP's_error_percent": {"HSE06": 1, "r²SCAN": 2, "PBEsol": 0}}}}, "²⁷Al": {"I": "5/2", "γ/2π_MHz/T": 11.103, "Q_barn": 0.1466, "natural_abundance_percent": 100.0, "tests_on_radicals": {"with s-like spin": {"all_electron_a_in_HSE06_MHz": 640, "VASP's_error_percent": {"HSE06": -1, "r²SCAN": -5, "PBEsol": 0}}, "with pure p spin": {"all_electron_a_in_HSE06_MHz": -118, "VASP's_error_percent": {"HSE06": 4, "r²SCAN": 11, "PBEsol": -4}}, "VASP's_error_in_b_in_HSE06_percent": 0}}, "¹⁴N": {"I": "1", "γ/2π_MHz/T": 3.078, "Q_barn": 0.02044, "natural_abundance_percent": 99.632, "tests_on_radicals": {"with s-like spin": {"all_electron_a_in_HSE06_MHz": 127, "VASP's_error_percent": {"HSE06": 2, "r²SCAN": 13, "PBEsol": 5}}, "with pure p spin": {"all_electron_a_in_HSE06_MHz": 26.2, "VASP's_error_percent": {"HSE06": 6, "r²SCAN": 67, "PBEsol": 22}}, "VASP's_error_in_b_in_HSE06_percent": 3}}}, "about_the_shells": "No symmetry was imposed on the runs. The approximate point group has those of the crystal's operations that keep the nearby atoms within 0.07 Å (0.2 Å in a flexible network, if its bonds match), and the main spins and their couplings within 15%, in HSE06 or on a mesh if one was run. Spins and tensors are averaged over it, since the supercell and its k-point often have less symmetry than the defect. Where they split like nuclei by more than that, the group found is too low. A shell is the nuclei of one element that lie about as far from the defect's middle and whose principal values match within about 5% of the largest, by symmetry or by chance. Its values are their mean, and its place, neighbours and axis are those of one of them. Only the defect's own atoms, those with the most spin and the most strongly coupled are given, and none that lies nearly as close to the defect's image in the next cell. The values are for one frozen structure, whose spin can be gathered on fewer atoms than ESR finds. A real centre that hops or tunnels between like distortions shows their average, and one on another of the host's sites may differ.", "approximate_point_group": "C3v", "shells": [{"nucleus": "⁹⁹Tc", "count": 1, "role": "the defect's own and the one with the most spin in HSE06", "place_Å": "0.00 0.00 0.00", "neighbours": "4 N at 1.89 to 1.94 Å", "spin_on_each_atom": {"HSE06": 1.476, "DD-PBE0": 1.471, "r²SCAN": 1.423, "PBEsol": 1.321, "PBEsol on the mesh": 1.321}, "spin_in_its_sphere_in_HSE06": {"s": 0.007, "p": -0.005, "d": 1.41, "f": -0.001}, "isotropic_a_MHz": {"HSE06": -270, "DD-PBE0": -280, "r²SCAN": -261, "PBEsol": -181, "PBEsol on the mesh": -181}, "core's_part_of_a_in_HSE06_MHz": -73.0, "axial_b_MHz": {"HSE06": 25.7, "DD-PBE0": 25.6, "r²SCAN": 23.5, "PBEsol": 24.4, "PBEsol on the mesh": 24.5}, "principal_values_in_HSE06_MHz": [-296, -296, -219], "axis_of_b_in_HSE06": "0.00 0.00 1.00", "quadrupole_coupling_eQVzz/h_MHz": {"HSE06": -1.09, "DD-PBE0": -1.13, "r²SCAN": -2.16, "PBEsol": -1.32, "PBEsol on the mesh": -1.14}, "η_in_HSE06": 0.0}, {"nucleus": "²⁷Al", "count": 3, "place_Å": "-1.58 0.91 -2.47", "from_the_nearest_atom_with_the_most_spin_Å": 3.07, "neighbours": "4 N at 1.86 to 1.97 Å", "spin_on_each_atom": {"HSE06": 0.01, "DD-PBE0": 0.01, "r²SCAN": 0.011, "PBEsol": 0.012, "PBEsol on the mesh": 0.012}, "spin_in_its_sphere_in_HSE06": {"s": 0.003, "p": 0.005, "d": 0.002}, "isotropic_a_MHz": {"HSE06": 11.8, "DD-PBE0": 12.0, "r²SCAN": 13.2, "PBEsol": 14.0, "PBEsol on the mesh": 14.0}, "axial_b_MHz": {"HSE06": 1.49, "DD-PBE0": 1.49, "r²SCAN": 1.5, "PBEsol": 1.59, "PBEsol on the mesh": 1.6}, "principal_values_in_HSE06_MHz": [14.8, 10.5, 10.1], "axis_of_b_in_HSE06": "0.18 -0.10 0.98", "quadrupole_coupling_eQVzz/h_MHz": {"HSE06": 10.7, "DD-PBE0": 10.7, "r²SCAN": 10.3, "PBEsol": 10.3, "PBEsol on the mesh": 10.2}, "η_in_HSE06": 0.34}, {"nucleus": "²⁷Al", "count": 6, "place_Å": "-1.61 -2.74 0.13", "from_the_nearest_atom_with_the_most_spin_Å": 3.18, "neighbours": "4 N at 1.86 to 1.96 Å", "spin_on_each_atom": {"HSE06": 0.009, "DD-PBE0": 0.01, "r²SCAN": 0.01, "PBEsol": 0.011, "PBEsol on the mesh": 0.011}, "spin_in_its_sphere_in_HSE06": {"s": 0.002, "p": 0.005, "d": 0.001}, "isotropic_a_MHz": {"HSE06": 8.43, "DD-PBE0": 8.53, "r²SCAN": 9.41, "PBEsol": 9.67, "PBEsol on the mesh": 9.38}, "axial_b_MHz": {"HSE06": 1.25, "DD-PBE0": 1.26, "r²SCAN": 1.27, "PBEsol": 1.33, "PBEsol on the mesh": 1.33}, "principal_values_in_HSE06_MHz": [10.9, 7.28, 7.06], "axis_of_b_in_HSE06": "0.77 0.59 -0.23", "quadrupole_coupling_eQVzz/h_MHz": {"HSE06": 8.1, "DD-PBE0": 8.11, "r²SCAN": 7.76, "PBEsol": 7.79, "PBEsol on the mesh": 7.77}, "η_in_HSE06": 0.41}, {"nucleus": "²⁷Al", "count": 3, "place_Å": "1.59 0.92 2.61", "from_the_nearest_atom_with_the_most_spin_Å": 3.19, "neighbours": "4 N at 1.87 to 1.96 Å", "spin_on_each_atom": {"HSE06": 0.01, "DD-PBE0": 0.01, "r²SCAN": 0.011, "PBEsol": 0.013, "PBEsol on the mesh": 0.013}, "spin_in_its_sphere_in_HSE06": {"s": 0.001, "p": 0.005, "d": 0.002}, "isotropic_a_MHz": {"HSE06": 5.9, "DD-PBE0": 6.01, "r²SCAN": 6.97, "PBEsol": 6.87, "PBEsol on the mesh": 7.25}, "axial_b_MHz": {"HSE06": 1.33, "DD-PBE0": 1.34, "r²SCAN": 1.34, "PBEsol": 1.45, "PBEsol on the mesh": 1.45}, "principal_values_in_HSE06_MHz": [8.57, 4.71, 4.43], "axis_of_b_in_HSE06": "0.79 0.46 0.40", "quadrupole_coupling_eQVzz/h_MHz": {"HSE06": 6.98, "DD-PBE0": 6.99, "r²SCAN": 6.7, "PBEsol": 6.77, "PBEsol on the mesh": 6.76}, "η_in_HSE06": 0.17}, {"nucleus": "¹⁴N", "count": 1, "place_Å": "0.00 0.00 1.94", "from_the_nearest_atom_with_the_most_spin_Å": 1.94, "neighbours": "1 Tc at 1.94 Å and 3 Al at 1.96 Å", "spin_on_each_atom": {"HSE06": 0.105, "DD-PBE0": 0.106, "r²SCAN": 0.116, "PBEsol": 0.128, "PBEsol on the mesh": 0.128}, "spin_in_its_sphere_in_HSE06": {"p": 0.055}, "isotropic_a_MHz": {"HSE06": -0.95, "DD-PBE0": -1.0, "r²SCAN": 1.8, "PBEsol": -1.14, "PBEsol on the mesh": -1.14}, "core's_part_of_a_in_HSE06_MHz": -2.29, "axial_b_MHz": {"HSE06": -1.87, "DD-PBE0": -1.86, "r²SCAN": -1.74, "PBEsol": -1.74, "PBEsol on the mesh": -1.74}, "principal_values_in_HSE06_MHz": [-4.69, 0.92, 0.92], "axis_of_b_in_HSE06": "0.00 0.00 1.00", "quadrupole_coupling_eQVzz/h_MHz": {"HSE06": 1.5, "DD-PBE0": 1.49, "r²SCAN": 1.46, "PBEsol": 1.24, "PBEsol on the mesh": 1.23}, "η_in_HSE06": 0.0}, {"nucleus": "¹⁴N", "count": 3, "place_Å": "-1.58 0.91 -0.49", "from_the_nearest_atom_with_the_most_spin_Å": 1.89, "neighbours": "1 Tc at 1.89 Å and 3 Al at 1.95 to 1.97 Å", "spin_on_each_atom": {"HSE06": 0.085, "DD-PBE0": 0.085, "r²SCAN": 0.092, "PBEsol": 0.105, "PBEsol on the mesh": 0.105}, "spin_in_its_sphere_in_HSE06": {"p": 0.041}, "isotropic_a_MHz": {"HSE06": -1.07, "DD-PBE0": -1.12, "r²SCAN": 1.21, "PBEsol": -1.11, "PBEsol on the mesh": -1.11}, "core's_part_of_a_in_HSE06_MHz": -1.76, "axial_b_MHz": {"HSE06": -1.74, "DD-PBE0": -1.73, "r²SCAN": -1.65, "PBEsol": -1.51, "PBEsol on the mesh": -1.52}, "principal_values_in_HSE06_MHz": [-4.55, 2.16, -0.83], "quadrupole_coupling_eQVzz/h_MHz": {"HSE06": 1.3, "DD-PBE0": 1.29, "r²SCAN": 1.29, "PBEsol": 1.04, "PBEsol on the mesh": 1.02}, "η_in_HSE06": 0.37}, {"nucleus": "¹⁴N", "count": 6, "place_Å": "-1.56 -2.69 2.01", "from_the_nearest_atom_with_the_most_spin_Å": 3.7, "neighbours": "4 Al at 1.87 to 1.90 Å", "spin_on_each_atom": {"HSE06": 0.004, "DD-PBE0": 0.004, "r²SCAN": 0.004, "PBEsol": 0.006, "PBEsol on the mesh": 0.005}, "spin_in_its_sphere_in_HSE06": {"p": 0.002}, "isotropic_a_MHz": {"HSE06": 0.41, "DD-PBE0": 0.41, "r²SCAN": 0.47, "PBEsol": 0.51, "PBEsol on the mesh": 0.5}, "core's_part_of_a_in_HSE06_MHz": -0.08, "axial_b_MHz": {"HSE06": 0.14, "DD-PBE0": 0.14, "r²SCAN": 0.14, "PBEsol": 0.16, "PBEsol on the mesh": 0.16}, "principal_values_in_HSE06_MHz": [0.68, 0.32, 0.22], "axis_of_b_in_HSE06": "0.56 0.60 -0.58", "quadrupole_coupling_eQVzz/h_MHz": {"HSE06": 0.05, "DD-PBE0": 0.05, "r²SCAN": 0.05, "PBEsol": 0.05, "PBEsol on the mesh": 0.06}}, {"nucleus": "¹⁴N", "count": 1, "place_Å": "0.00 0.00 -2.92", "from_the_nearest_atom_with_the_most_spin_Å": 2.92, "neighbours": "4 Al at 1.88 to 1.96 Å", "spin_on_each_atom": {"HSE06": -0.005, "DD-PBE0": -0.005, "r²SCAN": -0.005, "PBEsol": -0.003, "PBEsol on the mesh": -0.003}, "spin_in_its_sphere_in_HSE06": {"p": -0.004}, "isotropic_a_MHz": {"HSE06": -0.56, "DD-PBE0": -0.56, "r²SCAN": -0.61, "PBEsol": -0.26, "PBEsol on the mesh": -0.26}, "core's_part_of_a_in_HSE06_MHz": 0.15, "axial_b_MHz": {"HSE06": 0.09, "DD-PBE0": 0.1, "r²SCAN": 0.1, "PBEsol": 0.1, "PBEsol on the mesh": 0.1}, "principal_values_in_HSE06_MHz": [-0.65, -0.65, -0.37], "axis_of_b_in_HSE06": "0.00 0.00 1.00", "quadrupole_coupling_eQVzz/h_MHz": {"HSE06": 0.57, "DD-PBE0": 0.57, "r²SCAN": 0.56, "PBEsol": 0.56, "PBEsol on the mesh": 0.54}, "η_in_HSE06": 0.0}], "agreement_between_methods": {"about": "Each is against HSE06. The overlap is 1 − Σ|s − s′|/Σ(|s| + |s′|) over all atoms, and is 1 where their spins are the same. The counts and the mean are over the shells above that have a principal value of 5 MHz or more in HSE06, and the mean is of the changes' sizes, in the principal value whose axis lies nearest to that of HSE06's largest. DD-PBE0 has nearly HSE06's share of exact exchange in this host, so their agreement is little test.", "DD-PBE0": {"overlap_of_the_atoms'_spins": 1.0, "shells_with_the_same_sign_of_a": "4 of 4", "same_strongest_shell": true, "mean_change_in_the_largest_principal_value_percent": 2}, "r²SCAN": {"overlap_of_the_atoms'_spins": 0.97, "shells_with_the_same_sign_of_a": "4 of 4", "same_strongest_shell": true, "mean_change_in_the_largest_principal_value_percent": 9}, "PBEsol": {"overlap_of_the_atoms'_spins": 0.92, "shells_with_the_same_sign_of_a": "4 of 4", "same_strongest_shell": true, "mean_change_in_the_largest_principal_value_percent": 18}}, "host_crystal": {"space_group": "P6_3mc", "primitive_cell_Å": ["3.1071 0.0000 0.0000", "-1.5536 2.6908 0.0000", "0.0000 0.0000 4.9789"], "supercell_matrix": [[-4, 0, 0], [1, -2, 2], [2, 5, 0]], "nearest_image_Å": 12.4}, "run_times": ["a rough start in PBEsol or PBEsol+U, an HSE06 relaxation, and the couplings in HSE06 and then in the three other methods, and in PBEsol on a mesh, in VASP (160 atoms): 2,782 s on 16 vCPUs (Intel Xeon)."]}